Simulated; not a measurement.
{"formula": "Bi2(CO3)3", "space_group": "I2_13", "property": "second-order optical susceptibility", "method": {"name": "r²SCAN perturbation theory to third order, for the electrons at low frequency with the ions held", "program": "The DFT code, with our own scripts for the figures over directions", "known_error": "In our tests on 17 crystals with gaps over 1.5 eV in r²SCAN, a main entry was typically 15% from the one measured with infrared light and at worst 3 times it, in NaNO₂, and small entries were far rougher."}, "notes": ["The response has local fields but no excitons, and keeps r²SCAN's own gap, which is about 4.4 eV on its k-mesh, though a mesh can miss the band edges.", "d is half of χ⁽²⁾, in Voigt's notation with x, y and z along a, b and c. Symmetry, and Kleinman's at low frequency, gives the entries that aren't listed, and all change sign in the inverted crystal.", "A powder's d is Kurtz and Perry's root mean square over orientations, which ignores phase matching. The largest d is a size, without its sign.", "Miller's ratio is the powder's d over the cube of the mean linear susceptibility.", "A direction in square brackets is a lattice vector's.", "The tests that give the known error had no compound of Bi.", "The values leave out spin–orbit coupling.", "The remaining notes are on the crystal's structure and ground state.", "With spin–orbit coupling a gap in r²SCAN is usually too narrow, so it needn't be nearer the real one than the gap without."], "structure": {"cell": {"a": 9.42}, "sites": [["Bi", "8a", 0.0311, 0.0311, 0.0311], ["C", "12b", 0.3332, 0, 0.25], ["O", "12b", 0.4684, 0, 0.25], ["O", "24c", 0.0006, 0.1307, 0.2668]], "relaxed_in": "r²SCAN", "starting_structure": "a guess, made by putting other elements into another crystal's structure, and relaxing or resizing it with learned potentials"}, "values": {"powder_d_pm_per_V": 1.44, "largest_d_with_pump_and_harmonic_polarised_alike_pm_per_V": 1.97, "light_polarised_for_that_d": "along [111]", "d_pm_per_V": {"d14": 1.7}, "refractive_index": 1.832, "miller_ratio_pm_per_V": 0.11}, "ground_state": {"method": "r²SCAN", "program": "dft", "energy_above_hull_meV_per_atom": 0, "magnetic_order": "none"}, "notes_on_the_results": {"notes": ["The remaining notes are on the crystal's structure and ground state.", "Without spin–orbit coupling, a wide gap in r²SCAN of an oxide of Bi is typically within about 10% of the measured edge of absorption."]}, "run_times": {"this_property": ["r²SCAN DFPT Raman tensors and χ⁽²⁾ with their ground state (28 atoms, 2×2×2 k-mesh, 4×4×4 k-mesh for the density and further k-points of its own for the field's response): 1.7 min on 16 vCPUs (Intel Xeon)."]}}